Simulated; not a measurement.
{"formula": "CaGeIrO5", "space_group": "C2/c", "property": "refractive index and optical absorption", "method": {"name": "r²SCAN by independent particles, moved to HSE06's gap, without excitons, local fields, phonons or spin–orbit coupling", "program": "dft", "known_error": "In our test on PbTe, whose gap spin–orbit coupling nearly closes, this method falsely made it a solar cell of 28% efficiency."}, "notes": ["Spin–orbit coupling, which is left out, may change the gap and this spectrum.", "The onsets share the error of HSE06's gap. We have no test on such magnets, and in our tests on 44 magnetic insulators of 3d metals HSE06 missed the measured gap by 0.7 eV on average.", "Coordinates of k are in the reciprocal axes of the conventional cell.", "The remaining notes are on the crystal's structure and ground state.", "The ground state's two gaps alone don't show whether spin–orbit coupling has inverted the bands.", "With spin–orbit coupling a gap in r²SCAN is usually too narrow, unless the bands are inverted, so it needn't be nearer the real one than the gap without.", "r²SCAN can choose the wrong magnetic order, or give one to a crystal that really has none."], "caution": "Some of these results are doubtful; see the notes after them.", "structure": {"cell": {"a": 6.693, "b": 9.03, "c": 7.065, "beta": 114.79}, "sites": [["Ca", "4e", 0, 0.3369, 0.25], ["Ge", "4e", 0, 0.6877, 0.25], ["Ir", "4a", 0, 0, 0], ["O", "4e", 0, 0.0818, 0.25], ["O", "8f", 0.115, 0.2093, 0.6105], ["O", "8f", 0.1845, 0.438, 0.9307]], "relaxed_in": "r²SCAN", "starting_structure": "a calculated one from the Alexandria database"}, "values": {"refractive_index_at_long_wavelengths": 2.82, "electronic_permittivity": 9.07, "refractive_index_at_589_nm": 2.27, "refractive_index_at_589_nm_by_polarisation": {"along c": 2.72, "perpendicular to the bc plane": 2.02, "along b": 2.08}, "birefringence_at_long_wavelengths": 2.233, "birefringence_at_589_nm": 0.699, "abbe_number": null, "onset_of_direct_absorption_at_1_per_μm_eV": 1.57, "onset_above_band_gap_eV": 0.06, "onset_of_direct_absorption_at_10_per_μm_eV": 1.62, "direct_absorption_at_589_nm_per_μm": 53, "efficiency_of_an_ideal_solar_cell_0.5_μm_thick_by_direct_absorption_percent": 29.5}, "ground_state": {"method": "r²SCAN", "program": "dft", "energy_above_hull_meV_per_atom": 50, "magnetic_order": "antiferromagnetic"}, "notes_on_the_results": {"notes": ["Spin–orbit coupling takes much of r²SCAN's gap, so this spectrum, which lacks it, may be far from the real one.", "Every transition is moved up by 1.33 eV, which makes the least direct gap 1.57 eV, as in HSE06. The band gap in HSE06 is 1.52 eV, and without phonons nothing is absorbed between the two.", "The transition across r²SCAN's least direct gap, at a point near k = (0.69, 0.05, −0.51), is weak: its Kane energy 2|p|²/m is 0.13 eV, as a mean over polarisations. No transition at that point up to 3.0 eV higher has a mean Kane energy of 1 eV. But absorption is strong just above that gap, so the transition across the least direct gap doesn't describe the edge.", "The polarisations' onsets lie close together: their spread, from where one reaches 1 per μm to where all do, is 0.03 eV.", "Up to 9 eV, the mean ε₂, smoothed, has peaks of 25 at 1.8 eV, 3.8 at 5.0 eV and 4.3 at 7.3 eV.", "Light of 589 nm lies above the direct gap, so the index there is the real part of a complex one, which we haven't tested and which can change fast with the wavelength. The mean index doesn't rise from 656 nm to 486, where it is 3.20 and 1.57, so it has no Abbe number.", "The mean indices, the absorption, its onsets and the efficiency are from n and k averaged over the three principal polarisations, whose permittivities are the eigenvalues of the complex tensor. The electronic permittivity is the mean of those eigenvalues in the static limit, and so needn't be the mean index squared. At 589 nm the three polarisations have indices of 2.02, 2.08 and 2.72, and coefficients 4πk/λ of 3.5, 1.8 and 152 per μm. Where the polarisations differ much, a real film or powder can be far from their mean, depending on its grains' size and orientation. For the third polarisation, ε₁ is negative, and a flat face would reflect 83% of the light, so the coefficient says how fast light dies away inside the crystal, and not how much of a beam is absorbed. Strong transitions at lower photon energies push at least one polarisation's ε₁ near or below zero there. Local fields and those transitions' lifetimes would move and weaken that resonance, so the values at this wavelength are only rough.", "Sunlight (AM1.5G) offers 28.4 mA/cm² above the band gap of 1.52 eV, of which a film 500 nm thick on a mirror, with no reflection at its front, absorbs 26.3 by direct transitions. With only the radiative loss of a perfect absorber with that gap, a film's efficiency would be 29.5%. That is as uncertain as the absorption near the edge.", "The shift exceeds the gap that it corrects, so the strength of the absorption near the edge is uncertain. Where that absorption is strong, the index is uncertain too, even at long wavelengths. In a magnet one shift for all transitions is crude, and those within an ion's own shell, which colour many such crystals, are missing. If p, d or f levels of Ir form a band edge, spin–orbit coupling mixes them, which can brighten a weak or forbidden transition, though not one that parity forbids.", "HSE06 can hold up moments and open a false gap in a compound of a 4d or 5d metal that is really a metal, as many ruthenates and molybdates are.", "The remaining notes are on the crystal's structure and ground state.", "In r²SCAN, a gap as narrow as this crystal's is often half the real one, or less.", "Spin–orbit coupling takes the ground state's largest spin moment from 0.21 to 0.11 μB."]}, "run_times": {"this_property": ["HSE06 single point with band energies (16 atoms, 45 k-points, bands at 12 k-points, spin-polarised): 69 s on 16 vCPUs (AMD EPYC).", "r²SCAN single point with independent-particle optics, 2 runs (16 atoms, 504 k-points, spin-polarised): 2.4 min (1 k-point for the optics, 39 empty bands) and 34 min (65 empty bands) on 16 vCPUs (AMD EPYC).", "Together these used 10 vCPU-hours."]}}